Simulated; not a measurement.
{"property": "adsorption energy", "adsorbate": "SiMe3Cl", "adsorbate_name": "chlorotrimethylsilane", "adsorbate_formula": "C3H9ClSi", "surface": "a free monolayer of MoSe₂", "series": ["Adsorption of SiMe3Cl on layered materials, changing the material"], "definition": "The energy of the slab with one adsorbate, less those of the relaxed clean slab and the free adsorbate, so that a negative one means binding. It has no zero-point, thermal or spin–orbit term.", "method": "Plane-wave PAW DFT, with a dipole correction and Gaussian smearing of 0.01 eV, extrapolated to none. r²SCAN+rVV10 relaxed the slabs at a cutoff of 570 eV with a shifted 2×2 mesh. rev-vdW-DF2, RPBE-D3, HSE06-D3 and ωB97M-V are self-consistent single points on those structures, at 510 eV (570 for ωB97M-V). D3 is the dftd3 library's, with zero damping for RPBE and Becke–Johnson damping for HSE06. The free adsorbate is in a box, at Γ, relaxed from a conformer that the learned potential OrbMol chose. The DFT code's cutoffs are the middle of a smooth edge, and its single points have its search for lower electronic states. The slab's runs have no spin, and that with the adsorbate was tested for a magnetic state.", "slab": "The sheet has the bulk crystal's lattice, and one atom is held so that it can't drift. Its cell has 32 Se and 16 Mo, and one adsorbate on one side, which is 0.66 per nm².", "search": "The learned potential PET-MAD with D3 and another learned potential proposed poses from 240 starts and 48 further moves. DFT took a few steps in 10 trials, and went on to relax 4. The search was for the whole molecule, and didn't look for its reactions, whose products may lie much lower. Starts were put in contact, so a barrier may lie between the gas and a structure here.", "known_errors": "Against 9 measured energies of hydrocarbons, N₂ and CO on graphite or graphene, r²SCAN+rVV10 passed our check. It missed them by 0.01 eV on average (3% of their mean), and changes between like cases by 0.02 eV (7%). The other methods' errors in the energies were 6% in rev-vdW-DF2 and 6% in RPBE-D3. None of those adsorbates had Cl or Si, so this case counts as unchecked. In 76 adsorptions of molecules on silicon and, less often, its oxide and nitride, mostly weak ones, the mean differences from our values corrected to CCSD(T) were 8% (0.05 eV) for r²SCAN+rVV10, 10% for rev-vdW-DF2, 12% for ωB97M-V, 15% for RPBE-D3 and 17% for HSE06-D3. In 70 random cases, two searches that were at least as thorough as this one differed by over 0.05 eV in five (by up to 1.2 eV, or about 50%), and in a sixth only one of them found a minimum with the molecule whole. So a lower structure is missed in a few per cent or more. In 25 cases, 1.3 to 2 times the area moved the energy by 0.02 eV on average (1%), and 0.19 at most. In 27 cases on nine crystalline faces, a slab half as thick again moved it by 0.01 eV on average (1%) and 0.08 at most, but on rutile TiO₂(110) the thickness moved it by up to 0.3 eV (12%).", "adsorption_energy_eV": {"r²SCAN+rVV10": -0.37, "rev-vdW-DF2": -0.35, "RPBE-D3": -0.45, "HSE06-D3": -0.59, "ωB97M-V": -0.46}, "agreement": "The 5 functionals agree on the sign. They span 0.24 eV, or 65% of r²SCAN+rVV10's value.", "in_r²SCAN+rVV10": {"geometry": {"about": "A bond here is a distance within 0.4 Å of the sum of two covalent radii, or 0.3 Å with H.", "binding": "No atom of it is within bonding distance of the surface, and it has no ordinary hydrogen bond.", "pair_that_comes_nearest_to_a_bond_ang": {"adsorbate Cl to surface Se": 3.74}, "height_of_its_lowest_Cl_over_the_outermost_Se_ang": 3.27, "largest_move_in_the_slab_but_for_H_ang": {"Se": 0.0}, "shortest_distance_to_its_periodic_images_ang": 8.35}, "parts_of_the_energy_eV": {"straining_the_slab": 0.0, "straining_the_adsorbate": 0.0, "joining_the_two_in_those_shapes": -0.37}, "rVV10's_term_within_the_whole_eV": -0.29, "bader_charges_e": {"net_on_the_adsorbate's_atoms": -0.01}, "dipole_of_the_free_adsorbate_debye": 2.26, "shift_of_the_vacuum_level_on_adsorption_eV": -0.28, "structure": {"about": "In Å, from the slab's nearest atom, with z along the outward normal.", "cell_ang": [[13.222, 0.0, 0.0], [-6.611, 11.45, 0.0], [0.0, 0.0, 24.0]], "adsorbate": ["Si 1.54 -0.94 4.13", "C 1.51 0.82 3.52", "H 2.32 1.40 3.99", "H 1.65 0.86 2.44", "H 0.56 1.31 3.76", "C 3.09 -1.82 3.60", "H 3.97 -1.35 4.03", "H 3.07 -2.87 3.92", "H 3.20 -1.80 2.52", "C 1.30 -1.02 5.98", "H 1.27 -2.05 6.32", "H 2.12 -0.51 6.49", "H 0.37 -0.53 6.27", "Cl -0.08 -1.93 3.27"], "nearest_atoms_of_the_slab": ["Se 0.00 0.00 0.00", "Se 3.31 0.00 0.00", "Se 1.65 -2.86 0.00", "Se 1.66 2.87 0.00", "Se 4.96 -2.86 0.00", "Se -1.65 -2.86 0.00", "Mo 1.65 0.96 -1.66", "Mo 3.31 -1.91 -1.65", "Se -1.65 2.86 0.00", "Se 4.96 2.86 0.00"]}}, "orbital_levels_from_the_vacuum_eV": {"about": "A thin slab's edges differ from a thick crystal's, and may be those of either face. An empty level within 1.2 eV of the vacuum is left out.", "r²SCAN+rVV10": {"clean_slab_over_the_whole_zone": {"highest_filled": -5.58, "lowest_empty": -4.02}, "free_adsorbate": {"highest_filled": -7.3}, "with_the_adsorbate_on_the_mesh": {"highest_filled": -5.35, "lowest_empty": -3.69, "shares_of_those_on_the_adsorbate": [0.0, 0.0]}}, "HSE06": {"clean_slab_over_the_whole_zone": {"highest_filled": -5.73, "lowest_empty": -3.82}, "free_adsorbate": {"highest_filled": -7.95}, "with_the_adsorbate_on_the_mesh": {"highest_filled": -5.51, "lowest_empty": -3.5, "shares_of_those_on_the_adsorbate": [0.0, 0.0]}}}, "runs_below": "They are those on the slab with its adsorbate, and any that ran out of memory. The references' had like inputs, and are left out with their warnings. The first steps were stopped after six on purpose, which the DFT code can call a failure.", "run_times": ["relaxations with a learned potential, and not DFT (62 atoms): 28 s on one shared H100.", "search for poses with the learned potential PET-MAD-S 1.6.0 and D3 (62 atoms): 601 s on 16 vCPUs (AMD EPYC).", "r²SCAN+rVV10 first steps from several poses in the DFT code, 3 runs (62 atoms): 460 to 1,193 s each on 8 vCPUs (AMD EPYC, Intel Xeon).", "r²SCAN+rVV10 relaxation, 2 runs (62 atoms): 97 to 121 s each on 8 vCPUs (AMD EPYC, Intel Xeon).", "r²SCAN+rVV10 single point, 2 runs (62 atoms): 468 to 524 s each on 16 vCPUs (AMD EPYC).", "rev-vdW-DF2 and RPBE single points (62 atoms): 74 s on 8 vCPUs (AMD EPYC).", "run in the DFT code that needed more memory, 2 runs: 418 to 881 s each on 8 vCPUs (AMD EPYC).", "HSE06 single point (62 atoms): 1,230 s on 16 vCPUs (Intel Xeon).", "ωB97M-V single point (62 atoms): 3,351 s on 16 vCPUs (AMD EPYC)."]}